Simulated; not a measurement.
{"formula": "Nb2RhSi2", "space_group": "C2/m", "property": "relaxed structure and formation energy", "method": {"name": "r²SCAN", "program": "dft", "known_error": "On alloys and other crystals with few anions or none in our tests, it missed measured formation enthalpies by 0.05 eV per atom and volumes by 1.5% on average. Its competing phases and elements may have used any of our builds. Put on one zero, their energies agreed within 0.13 meV per atom in nine of ten, but about one magnetic run in fifty ended in another state."}, "notes": ["A learned potential took the relaxation's first steps, and DFT finished it. No distortion of lower symmetry was looked for, except any that an order of spins or orbitals brings, so the crystal may be unstable against one.", "The hull is built from a list of measured and predicted phases of these elements, in the same method. Most of those were relaxed by a learned potential and then loosely by DFT, which in a few left the potential's cell as it was.", "In our tests the cohesive energies of 22 transition metals missed by 0.4 eV per atom on average, and a compound carries its elements' errors in proportion.", "The states at the Fermi level are averaged over about 0.1 eV.", "A label such as Nb1 counts that element's sites, in the structure's order.", "The formation energy is relative to bcc Nb, fcc Rh and diamond Si.", "Our list of phases has no other structure of this formula, so none was compared."], "structure": {"cell": {"a": 10.051, "b": 3.74, "c": 9.205, "beta": 119.1}, "sites": [["Nb", "4i", 0.0223, 0, 0.1846], ["Nb", "4i", 0.1904, 0, 0.6009], ["Rh", "4i", 0.2866, 0, 0.1369], ["Si", "4i", 0.3661, 0, 0.933], ["Si", "4i", 0.4745, 0, 0.6137]], "relaxed_in": "r²SCAN", "before_relaxation": {"source": "a calculated one from the Alexandria database", "space_group": "C2/m", "cell": {"a": 10.098, "b": 3.774, "c": 9.235, "beta": 119.05}, "sites": [["Nb", "4i", 0.0219, 0, 0.1851], ["Nb", "4i", 0.1902, 0, 0.6001], ["Rh", "4i", 0.2864, 0, 0.1368], ["Si", "4i", 0.3662, 0, 0.9317], ["Si", "4i", 0.4732, 0, 0.6131]]}}, "values": {"formation_energy_eV_per_atom": -0.763, "energy_above_hull_meV_per_atom": 57, "cohesive_energy_eV_per_atom": 6.29, "band_gap_eV": 0.0, "states_at_fermi_level_per_eV_per_atom": 0.36, "unenhanced_sommerfeld_coefficient_mJ_per_K2_per_mol_of_atoms": 0.84, "density_g_per_cm3": 7.58, "volume_Å3_per_atom": 15.12, "magnetic_order": "none", "dimensions_of_bonding": 3, "is_polar": false, "nearest_neighbours_Å": {"Rh–Si": 2.3, "Nb–Si": 2.62}, "neighbours": {"Nb1": "6 Si (2 at 2.62, 2 at 2.67 and 2 at 2.79 Å), 4 Rh (2 at 2.88, 1 at 2.90 and 1 at 3.08 Å) and 5 Nb at 3.19 to 3.55 Å [1 more Si at 3.51 Å]", "Nb2": "6 Si at 2.64 to 2.91 Å, 2 Rh at 2.97 Å and 7 Nb at 3.19 to 3.55 Å", "Rh": "4 Si (2 at 2.30, 1 at 2.37 and 1 at 2.38 Å), 6 Nb at 2.88 to 3.08 Å and 2 Rh at 2.93 Å", "Si1": "3 Rh (2 at 2.30 and 1 at 2.37 Å), 1 Si at 2.35 Å and 5 Nb (2 at 2.67, 1 at 2.69 and 2 at 2.79 Å)", "Si2": "1 Rh at 2.38 Å, 1 Si at 2.38 Å and 7 Nb at 2.62 to 2.91 Å"}, "lowest_mixture_of_other_formulas": [{"formula": "NbRhSi", "space_group": "Pnma", "share_of_atoms": 0.6, "formation_energy_eV_per_atom": -0.934, "structure_is_from": "the Materials Project"}, {"formula": "Nb5Si3", "space_group": "I4/mcm", "share_of_atoms": 0.229, "formation_energy_eV_per_atom": -0.738, "structure_is_from": "the Materials Project"}, {"formula": "NbSi2", "space_group": "P6_422", "share_of_atoms": 0.171, "formation_energy_eV_per_atom": -0.535, "structure_is_from": "the Materials Project"}], "energy_above_that_mixture_meV_per_atom": 57}, "notes_on_the_results": {"notes": ["No lower state came from starting with parallel spins."]}, "run_times": {"relaxation_and_ground_state": ["The learned potential PET-MAD, first guess at the structure, which DFT may not use (10 atoms): 13 s on 4 vCPUs (AMD EPYC).", "r²SCAN single point, 2 runs (10 atoms): 9 s (240 k-points, light settings) and 12 s (72 k-points, spin-polarised) on 4 vCPUs (AMD EPYC).", "r²SCAN single point, 3 runs (10 atoms): from 7 s (240 k-points, spin-polarised, light settings) to 10 s (675 k-points) on 16 vCPUs (AMD EPYC), summing to 25 s.", "r²SCAN relaxation (10 atoms, 280 k-points, 6 steps): 8 s on 16 vCPUs (AMD EPYC).", "r²SCAN single point with band energies (10 atoms, 384 k-points, bands at 432 k-points): 14 s on 16 vCPUs (AMD EPYC).", "Together these used 15 vCPU-minutes."]}}